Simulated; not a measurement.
{"material": "amorphous Al₃₃Si₃₁Hf₂₄Mg₁₂ oxide", "nominal_atomic_percent": {"Al": 12.15, "Hf": 8.84, "Mg": 4.42, "O": 63.17, "Si": 11.42}, "how_its_cells_were_made": "The learned potential PET-MAD-S 1.6 cooled 6 melts of about 99 atoms (starting temperature 4100 to 4400 K) at 91 to 96 K/ps, with its pressure corrected to DFT's, to 45% of their starting temperature, and then to 300 K in a few ps. VASP, in r²SCAN+rVV10 without spin, then relaxed each glass's atoms and volume at 0 K. Springs kept the hot anions from pairing. So fast a quench leaves more disorder than a real glass has, and the composition may really crystallise or unmix.", "cell": "Number 3 of 6. One cell's values scatter about the glass's.", "atoms_in_the_cell": {"Al": 12, "Hf": 9, "Mg": 4, "O": 62, "Si": 11}, "structure": {"method": "A learned potential's quench, last relaxed in r²SCAN+rVV10 by our DFT code.", "cubic_cell_side_angstrom": 10.609, "positions_angstrom": {"Al": [[2.13, 4.56, 1.16], [2.52, 6.84, 7.46], [2.58, 8.68, 10.23], [9.37, 1.28, 4.7], [2.88, 7.22, 1.98], [0.03, 8.05, 7.86], [5.79, 6.27, 7.96], [4.47, 8.2, 4.94], [0.59, 5.75, 3.57], [6.54, 1.55, 7.93], [8.65, 10.09, 7.12], [0.07, 5.28, 6.41]], "Hf": [[7.71, 7.0, 6.17], [0.26, 0.34, 9.64], [10.22, 7.53, 0.24], [4.06, 1.36, 5.5], [6.92, 9.61, 4.24], [5.84, 8.69, 0.75], [8.58, 3.68, 2.8], [6.94, 3.81, 5.53], [3.49, 1.05, 9.1]], "Mg": [[1.8, 8.42, 5.16], [9.46, 2.63, 7.96], [1.34, 2.95, 5.21], [6.74, 6.64, 2.98]], "O": [[6.92, 2.08, 9.53], [4.53, 1.93, 10.49], [3.37, 7.92, 3.56], [9.76, 5.16, 2.85], [9.03, 3.24, 0.96], [10.29, 9.95, 3.54], [2.73, 2.24, 4.13], [4.63, 9.73, 9.02], [2.22, 10.42, 10.21], [0.85, 6.84, 6.72], [0.43, 9.37, 6.58], [0.64, 4.7, 0.24], [0.84, 4.76, 4.94], [2.63, 2.9, 9.08], [1.63, 0.66, 7.96], [8.54, 8.09, 4.46], [5.09, 9.95, 5.02], [4.82, 6.49, 9.33], [9.44, 8.05, 1.96], [6.94, 10.39, 7.72], [1.77, 0.54, 2.41], [5.95, 0.02, 0.97], [5.74, 4.32, 10.35], [7.11, 4.81, 3.66], [9.13, 4.22, 9.2], [0.46, 7.48, 4.0], [6.96, 0.73, 3.28], [10.24, 0.12, 0.93], [0.6, 3.84, 7.36], [0.23, 1.35, 5.74], [3.86, 8.31, 0.81], [1.94, 5.73, 2.51], [0.01, 2.32, 9.72], [9.5, 0.62, 8.1], [8.6, 2.87, 4.69], [8.95, 5.46, 6.1], [1.5, 7.79, 0.86], [2.89, 5.17, 7.67], [5.53, 2.58, 5.07], [4.81, 1.38, 7.5], [10.08, 6.59, 8.85], [6.01, 7.97, 7.35], [3.51, 5.58, 0.75], [8.83, 8.34, 7.2], [10.3, 8.98, 9.44], [3.38, 7.7, 6.21], [7.6, 2.64, 7.07], [8.37, 0.02, 5.44], [5.86, 6.55, 1.2], [4.37, 1.16, 2.69], [2.47, 10.49, 5.56], [6.14, 7.56, 4.77], [7.51, 6.13, 8.33], [6.92, 8.65, 9.72], [6.11, 5.44, 6.44], [10.05, 1.76, 3.09], [2.01, 7.92, 8.74], [6.41, 2.57, 1.57], [2.5, 2.95, 1.61], [8.63, 6.24, 0.21], [6.73, 8.63, 2.52], [2.8, 2.75, 6.5]], "Si": [[10.08, 3.64, 10.46], [8.72, 5.79, 9.29], [2.85, 1.76, 2.6], [9.82, 8.37, 3.48], [5.9, 1.1, 2.13], [6.06, 9.19, 8.46], [1.18, 0.2, 6.49], [5.0, 5.7, 0.13], [5.93, 2.73, 10.59], [0.16, 0.46, 2.38], [2.27, 3.68, 7.74]]}}, "density": {"method": "The volume that VASP's r²SCAN+rVV10 gave after the learned potential's quench.", "known_error": "It was 4% from the measured density (root mean square) in 45 oxide glasses and dense films.", "g_per_cm3": 4.63}, "thermal_conductivity": {"method": "Calculated by the harmonic theory of Allen and Feldman, in r²SCAN+rVV10 without spin, by our plane-wave PAW DFT code. That relaxed the cell's atoms again at its volume, to 0.003 eV/Å, and found its force constants by perturbation theory, at 500 eV and Γ. They were interpolated to 4×4×4 wavevectors, with the long-ranged forces of the Born charges. A mode's diffusivity sums its couplings to the others by the heat flux, and we gave that sum's delta function a Gaussian's standard deviation of 1.4 meV, which is four spacings of the lower half of the modes. The modes have Bose–Einstein statistics, and the structure is frozen at every temperature. Anharmonicity, the long free paths of sound waves, any electrons' heat and a film's interfaces are left out.", "known_error": "It usually reads low, and it failed its check on films. For about 55 bulk oxide glasses at room temperature, it gave a median 0.8 of the measured value, and 0.65 to 1.1 for eight in ten. About a quarter of those were measured as diffusivities, which we multiplied by our own heat capacities. For 19 oxide and nitride films the median was 0.8 too, but that range was 0.5 to 1.6, and it predicted the changes between one laboratory's films no better than assuming none. In–Zn and In–Ga–Zn oxides read 0.45 to 0.75, and no oxide of Hf or Zr could be checked. Other temperatures are nearly unchecked, and the cold values can be much lower still, as Si₃N₄'s was at 100 K.", "cautions": ["Some of these results are doubtful; see the notes after them."], "at_300_k_w_per_m_k": 0.839, "along_x_y_and_z_at_300_k_w_per_m_k": [0.801, 0.872, 0.845], "by_temperature_w_per_m_k": {"100 K": 0.383, "150 K": 0.555, "200 K": 0.681, "250 K": 0.772, "300 K": 0.839, "400 K": 0.928, "500 K": 0.981, "600 K": 1.01}, "notes_on_the_results": {"cautions": ["In this cell, some interpolated modes away from Γ are imaginary, and are left out."]}}, "dielectric_response": {"method": "Perturbation theory in r²SCAN+rVV10 by our DFT code, on a shifted 2×2×2 mesh, with the ions' part from the harmonic modes at Γ. One soft mode can dominate that part in a cell.", "known_error": "These weren't themselves checked against measurements. In 356 oxide cells both constants were a median 2% above those of a method in VASP, whose static constant erred by about 25% against measured oxides. That one was 1.6 to 1.8 times too high for five of nine films with much La or Zr, and only 0.4 to 0.6 of the four highest measured constants, those of Nb₂O₅, SrTa₂O₆, LaLuO₃ and a bismuth borate.", "electronic_dielectric_constant": 3.01, "static_dielectric_constant": 9.6, "mean_born_charges_e": {"Al": 2.85, "Hf": 4.54, "Mg": 2.13, "O": -1.94, "Si": 3.34}}, "run_times": ["r²SCAN+rVV10 relaxation, perturbation theory with a field and Allen–Feldman sums in our DFT code (98 atoms): 452 s on 16 vCPUs (AMD EPYC)."]}